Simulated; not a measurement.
{"formula": "Ca4Pd3Sb8", "space_group": "P-4m2", "property": "plasma frequency and Fermi velocity", "method": {"name": "r²SCAN+rVV10", "program": "The DFT code and BoltzTraP2 26.3.1", "known_error": "In our tests on 28 metals, its plasma frequencies missed the measured ones by 13% in the median and were mostly too high, most of all in the magnets Fe and FeSn, at 1.7 and 2.6 times the measured."}, "notes": ["BoltzTraP2 interpolated the bands from 6510 irreducible k-points. The sums over the Fermi surface are at 300 K, without spin–orbit coupling. The plasma frequency is Drude's, unscreened. All electrons are taken to have one mean free path λ, which isn't calculated. Correlations that make electrons heavier are left out."], "structure": {"cell": {"a": 4.421, "c": 19.624}, "sites": [["Ca", "2g", 0, 0.5, 0.1258], ["Ca", "2g", 0, 0.5, 0.619], ["Pd", "1a", 0, 0, 0], ["Pd", "1b", 0.5, 0.5, 0], ["Pd", "1c", 0.5, 0.5, 0.5], ["Sb", "2e", 0, 0, 0.2514], ["Sb", "2f", 0.5, 0.5, 0.2528], ["Sb", "2g", 0, 0.5, 0.4334], ["Sb", "2g", 0, 0.5, 0.9241]], "relaxed_in": "r²SCAN+rVV10", "starting_structure": "a calculated one from the Alexandria database"}, "values": {"plasma_frequency_eV": 4.59, "rms_fermi_velocity_1e5_m_per_s": 6.52, "resistivity_times_mean_free_path_1e-16_ohm_m2": 17.1, "lowest_plasma_frequency_eV": 1.6, "highest_plasma_frequency_eV": 5.51, "resistivity_times_mean_free_path_along_best_axis_1e-16_ohm_m2": 12.2, "resistivity_times_mean_free_path_along_worst_axis_1e-16_ohm_m2": 89.3}, "ground_state": {"method": "r²SCAN+rVV10", "program": "dft", "energy_above_hull_meV_per_atom": 78, "magnetic_order": "none"}, "notes_on_the_results": {"notes": ["The plasma frequency is 5.51 eV in the ab plane and 1.60 along c, with a root mean square of 4.59. On their own k-mesh, these sums have 0.48 states per eV and atom at the Fermi level.", "The resistivity times λ is 12.2 × 10⁻¹⁶ Ω m² in the ab plane and 89.3 along c, with a harmonic mean of 17.1."]}, "run_times": {"this_property": ["r²SCAN+rVV10 single point with band energies, 20 runs (15 atoms, 128 k-points): from 20 s (bands at 40 k-points) to 4.2 min (bands at 1,085 k-points) on 16 vCPUs (Intel Xeon), summing to 52 min.", "BoltzTraP2, band interpolation and Boltzmann transport, 6 runs (15 atoms): from 3 s (11 bands, 40 irreducible k-points) to 43 s (11 bands, 2,420 irreducible k-points) on 4 vCPUs (AMD EPYC), summing to 67 s.", "BoltzTraP2, band interpolation and Boltzmann transport (15 atoms, 11 bands, 6,510 irreducible k-points): 4.4 min on 32 vCPUs (AMD EPYC).", "Together these used 16 vCPU-hours."]}}